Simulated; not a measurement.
{"formula": "CuAu7Ga2Sb2", "space_group": "I4/mmm", "property": "relaxed structure and formation energy", "method": {"name": "r²SCAN", "program": "our DFT code", "known_error": "On alloys and other crystals with few anions or none in our tests, it missed measured formation enthalpies by 0.05 eV per atom and volumes by 1.5% on average. Its competing phases and elements may have used any of our builds. Put on one zero, their energies agreed within 0.13 meV per atom in nine of ten, but about one magnetic run in fifty ended in another state."}, "notes": ["The values with spin–orbit coupling rest on a further run, with no atom moved. All the others leave it out. In our tests on six compounds, our DFT code and VASP differed by 0.01 eV per atom on average in the coupling's effect on the formation energy.", "The hull is built from a list of measured and predicted phases of these elements, in the same method. Most of those were relaxed by a learned potential and then loosely by DFT, which in a few left the potential's cell as it was.", "In our tests the cohesive energies of 22 transition metals missed by 0.4 eV per atom on average, and a compound carries its elements' errors in proportion.", "The states at the Fermi level are averaged over about 0.1 eV.", "A label such as Au1 counts that element's sites, in the structure's order.", "Our list of phases has no other structure of this formula, so none was compared."], "values": {"formation_energy_eV_per_atom": -0.03, "energy_above_hull_meV_per_atom": 75, "cohesive_energy_eV_per_atom": 3.25, "band_gap_eV": 0.0, "states_at_fermi_level_per_eV_per_atom": 0.35, "unenhanced_sommerfeld_coefficient_mJ_per_K2_per_mol_of_atoms": 0.82, "density_g_per_cm3": 12.22, "volume_Å3_per_atom": 20.66, "magnetic_order": "none", "formation_energy_with_spin_orbit_eV_per_atom": -0.044, "band_gap_with_spin_orbit_eV": 0.0, "states_at_fermi_level_with_spin_orbit_per_eV_per_atom": 0.33, "dimensions_of_bonding": 3, "is_polar": false, "nearest_neighbours_Å": {"Au–Ga": 2.48, "Au–Sb": 2.77, "Cu–Au": 2.81}, "neighbours": {"Cu": "12 Au (4 at 2.81 and 8 at 2.89 Å) [cuboctahedron]", "Au1": "4 Cu at 2.81 Å and 8 Au at 2.89 Å [cuboctahedron]", "Au2": "1 Ga at 2.48 Å and 5 Sb (1 at 2.77 and 4 at 2.83 Å)", "Au3": "2 Ga at 2.62 Å, 6 Au (4 at 2.81 and 2 at 2.89 Å) and 2 Cu at 2.89 Å", "Ga": "5 Au (1 at 2.48 and 4 at 2.62 Å)", "Sb": "5 Au (1 at 2.77 and 4 at 2.83 Å) [square pyramid]"}, "shortest_distances_of_other_pairs_Å": {"Sb–Sb": 3.7, "Cu–Cu": 3.98, "Ga–Ga": 3.98, "Ga–Sb": 3.99}, "lowest_mixture_of_other_formulas": [{"formula": "Au3Ga2", "space_group": "Pnma", "share_of_atoms": 0.417, "formation_energy_eV_per_atom": -0.187, "structure_is_from": "Alexandria"}, {"formula": "CuAu2", "space_group": "I4/mmm", "share_of_atoms": 0.25, "formation_energy_eV_per_atom": -0.046, "structure_is_from": "Alexandria"}, {"formula": "AuSb2", "space_group": "Pa-3", "share_of_atoms": 0.25, "formation_energy_eV_per_atom": -0.059, "structure_is_from": "the Materials Project"}, {"formula": "Au", "share_of_atoms": 0.083}], "energy_above_that_mixture_meV_per_atom": 75}, "structure": {"cell": {"a": 3.976, "c": 31.379}, "sites": [["Cu", "2a", 0, 0, 0], ["Au", "2b", 0, 0, 0.5], ["Au", "4e", 0, 0, 0.2998], ["Au", "8g", 0, 0.5, 0.0667], ["Ga", "4e", 0, 0, 0.3788], ["Sb", "4e", 0, 0, 0.2116]], "relaxed_in": "r²SCAN", "before_relaxation": {"source": "a calculated one from the Alexandria database", "space_group": "C2/m", "cell": {"a": 5.832, "b": 5.745, "c": 14.675, "beta": 92.35}, "sites": [["Cu", "2a", 0, 0, 0], ["Au", "2b", 0, 0.5, 0], ["Au", "4i", 0.3308, 0, 0.576], ["Au", "8j", 0.2365, 0.2501, 0.8601], ["Ga", "4i", 0.4735, 0, 0.7434], ["Sb", "4i", 0.1504, 0, 0.3958]]}}, "notes_on_the_results": {"notes": ["DFT reaches this structure both by itself and after a learned potential has taken the relaxation's first steps. No distortion of lower symmetry was looked for, except any that an order of spins or orbitals brings, so the crystal may be unstable against one.", "The crystal's relaxation began in space group C2/m with 12 atoms in the primitive cell, and ended within 0.03 Å of the higher symmetry of space group I4/mmm.", "The formation energy is relative to fcc Cu, fcc Au, α-Ga and rhombohedral Sb.", "No lower state came from starting with parallel spins."]}, "run_times": {"relaxation_and_ground_state": ["The learned potential PET-MAD, first guess at the structure, which DFT may not use (12 atoms): 14 s on 4 vCPUs (Intel Xeon).", "Our DFT code, r²SCAN single point, 3 runs (12 atoms): from 26 s (36 k-points, spin-polarised) to 34 s (48 k-points, spin-polarised) on 4 vCPUs (Intel Xeon), summing to 89 s.", "Our DFT code, r²SCAN single point, 2 runs (12 atoms, 162 k-points, spin-polarised, light settings): 20 to 31 s each on 16 vCPUs (Intel Xeon).", "Our DFT code, r²SCAN relaxation, 6 runs (12 atoms): from 16 s (64 k-points, 4 steps) to 50 s (192 k-points, 12 steps) on 16 vCPUs (Intel Xeon), summing to 3.0 min.", "Our DFT code, r²SCAN single point with band energies (12 atoms, 192 k-points, bands at 264 k-points): 28 s on 16 vCPUs (Intel Xeon).", "Our DFT code, r²SCAN single point with density of states (12 atoms, 100 k-points, 800-point k-mesh for the density of states): 39 s on 16 vCPUs (Intel Xeon).", "Our DFT code, r²SCAN+SOC single point with density of states (12 atoms, 100 k-points, 800-point k-mesh for the density of states): 90 s on 16 vCPUs (Intel Xeon).", "Together these used 1.8 vCPU-hours."]}}